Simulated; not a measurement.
{"formula": "Ca8PtN4", "space_group": "F-43m", "property": "relaxed structure and formation energy", "method": {"name": "r²SCAN", "program": "our DFT code", "known_error": "On compounds other than oxides and halides in our tests, it missed measured formation enthalpies by 0.06 eV per atom and volumes by 1.6% on average. Its competing phases and elements may have used any of our builds. Put on one zero, their energies agreed within 0.13 meV per atom in nine of ten, but about one magnetic run in fifty ended in another state."}, "notes": ["A learned potential took the relaxation's first steps, and DFT finished it. No distortion of lower symmetry was looked for, except any that an order of spins or orbitals brings, so the crystal may be unstable against one.", "The values with spin–orbit coupling rest on a further run, with no atom moved. All the others leave it out. In our tests on six compounds, our DFT code and VASP differed by 0.01 eV per atom on average in the coupling's effect on the formation energy.", "The hull is built from a list of measured and predicted phases of these elements, in the same method. Most of those were relaxed by a learned potential and then loosely by DFT, which in a few left the potential's cell as it was.", "In our tests the cohesive energies of 22 transition metals missed by 0.4 eV per atom on average, and a compound carries its elements' errors in proportion.", "A label such as Ca1 counts that element's sites, in the structure's order.", "The formation energy is relative to fcc Ca, fcc Pt and N₂ molecules.", "Our list of phases has no other structure of this formula, so none was compared.", "With spin–orbit coupling a gap in r²SCAN is usually too narrow, so it needn't be nearer the real one than the gap without."], "caution": "Some of these results are doubtful; see the notes after them.", "values": {"formation_energy_eV_per_atom": -0.844, "energy_above_hull_meV_per_atom": 88, "cohesive_energy_eV_per_atom": 4.04, "band_gap_eV": 0.65, "gap_is_direct": false, "least_direct_gap_eV": 0.69, "density_g_per_cm3": 3.24, "volume_Å3_per_atom": 22.55, "magnetic_order": "none", "formation_energy_with_spin_orbit_eV_per_atom": -0.828, "band_gap_with_spin_orbit_eV": 0.46, "least_direct_gap_with_spin_orbit_eV": 0.46, "dimensions_of_bonding": 3, "is_polar": false, "nearest_neighbours_Å": {"Ca–N": 2.45, "Ca–Pt": 2.66}, "neighbours": {"Ca1": "3 N at 2.46 Å and 1 Pt at 2.66 Å [CaN₃, with angles of 100°]", "Ca2": "3 N at 2.45 Å [CaN₃, with angles of 97°]", "Pt": "4 Ca at 2.66 Å [tetrahedron]", "N": "6 Ca (3 at 2.45 and 3 at 2.46 Å) [NCa₆ octahedron, angles 79 to 100°]"}, "shortest_distances_of_other_pairs_Å": {"Ca–Ca": 3.12}, "lowest_mixture_of_other_formulas": [{"formula": "Ca3N2", "space_group": "Ia-3", "share_of_atoms": 0.577, "formation_energy_eV_per_atom": -0.953, "structure_is_from": "the Materials Project"}, {"formula": "Ca2N", "space_group": "R-3m", "share_of_atoms": 0.231, "formation_energy_eV_per_atom": -0.897, "structure_is_from": "the Materials Project"}, {"formula": "Ca3Pt2", "space_group": "R-3", "share_of_atoms": 0.192, "formation_energy_eV_per_atom": -0.911, "structure_is_from": "the Materials Project"}], "energy_above_that_mixture_meV_per_atom": 88}, "structure": {"cell": {"a": 10.546}, "sites": [["Ca", "16e", 0.1454, 0.1454, 0.1454], ["Ca", "16e", 0.608, 0.608, 0.608], ["Pt", "4a", 0, 0, 0], ["N", "16e", 0.3765, 0.3765, 0.3765]], "relaxed_in": "r²SCAN", "before_relaxation": {"source": "a calculated one from the Alexandria database", "space_group": "F-43m", "cell": {"a": 10.614}, "sites": [["Ca", "16e", 0.1455, 0.1455, 0.1455], ["Ca", "16e", 0.6081, 0.6081, 0.6081], ["Pt", "4a", 0, 0, 0], ["N", "16e", 0.3767, 0.3767, 0.3767]]}}, "notes_on_the_results": {"notes": ["With a gap as narrow as this crystal's, r²SCAN can put the wrong valley lowest, as it does in Ge.", "Through its 3 N, each Ca shares edges with 3 Ca, and corners with 9 Ca (Ca–N–Ca 100 to 178°). That count leaves out Pt.", "No moments survive from a start with parallel spins.", "The band gap is indirect, from Γ to a point near k = (0.67, 0.67, 0.02). The least direct gap lies at Γ. Here k is in the reciprocal axes of the conventional cell.", "At its size, the gap in r²SCAN is typically 20 to 40% too narrow, by our tests, and can be under half the real one."]}, "run_times": {"relaxation_and_ground_state": ["The learned potential PET-MAD, first guess at the structure, which DFT may not use (13 atoms): 11 s on 4 vCPUs (AMD EPYC).", "Our DFT code, r²SCAN single point, 4 runs (13 atoms): from 10 s (4×4×4 k-mesh) to 12 s (3×3×3 k-mesh, spin-polarised) on 4 vCPUs (AMD EPYC), summing to 44 s.", "Our DFT code, r²SCAN relaxation (13 atoms, 4×4×4 k-mesh, 4 steps): 15 s on 4 vCPUs (AMD EPYC).", "Our DFT code, r²SCAN single point with band energies, 3 runs (13 atoms, 5×5×5 k-mesh): from 14 s (bands at 11 k-points) to 22 s (bands at 32 k-points) on 4 vCPUs (AMD EPYC), summing to 54 s.", "Our DFT code, r²SCAN+SOC single point with band energies, 2 runs (13 atoms, 4×4×4 k-mesh): 11 s (bands at 7 k-points) and 11 s (with a search for the band edges over many further k-points) on 16 vCPUs (AMD EPYC).", "Together these used 14 vCPU-minutes."]}}